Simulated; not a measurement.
{"formula": "V9Cu", "space_group": "Cmmm", "property": "relaxed structure and formation energy", "method": {"name": "r²SCAN", "program": "dft", "known_error": "On alloys and other crystals with few anions or none in our tests, it missed measured formation enthalpies by 0.05 eV per atom and volumes by 1.5% on average. Its competing phases and elements may have used one too. Put on one zero, their energies agreed within 0.13 meV per atom in nine of ten, but about one magnetic run in fifty ended in another state."}, "notes": ["A learned potential took the relaxation's first steps, and DFT finished it. No distortion of lower symmetry was looked for, except any that an order of spins or orbitals brings, so the crystal may be unstable against one.", "The hull is built from a list of measured and predicted phases of these elements, in the same method. Most of those were relaxed by a learned potential and then loosely by DFT, which in a few left the potential's cell as it was.", "In our tests the cohesive energies of 22 transition metals missed by 0.4 eV per atom on average, and a compound carries its elements' errors in proportion.", "The states at the Fermi level are averaged over about 0.1 eV.", "A label such as V1 counts that element's sites, in the structure's order.", "The formation energy is relative to bcc V and fcc Cu.", "Our list of phases has no other structure of this formula, so none was compared."], "values": {"formation_energy_eV_per_atom": 0.008, "energy_above_hull_meV_per_atom": 8, "cohesive_energy_eV_per_atom": 4.59, "band_gap_eV": 0.0, "states_at_fermi_level_per_eV_per_atom": 1.29, "unenhanced_sommerfeld_coefficient_mJ_per_K2_per_mol_of_atoms": 3.05, "density_g_per_cm3": 6.63, "volume_Å3_per_atom": 13.07, "magnetic_order": "none", "dimensions_of_bonding": 3, "is_polar": false, "nearest_neighbours_Å": {"Cu–Cu": 2.5, "V–V": 2.5}, "neighbours": {"V1": "14 V at 2.50 to 3.04 Å", "V2": "14 V at 2.50 to 3.04 Å", "V3": "10 V at 2.50 to 3.04 Å and 4 Cu (2 at 2.60 and 2 at 2.90 Å)", "V4": "14 V at 2.50 to 3.04 Å", "V5": "14 V at 2.50 to 3.04 Å", "Cu": "4 Cu at 2.50 Å and 8 V (4 at 2.60 and 4 at 2.90 Å)"}, "lowest_mixture_of_other_formulas": [{"formula": "V", "share_of_atoms": 0.9}, {"formula": "Cu", "share_of_atoms": 0.1}], "energy_above_that_mixture_meV_per_atom": 8}, "structure": {"cell": {"a": 3.037, "b": 3.97, "c": 21.676}, "sites": [["V", "2a", 0, 0, 0], ["V", "4k", 0, 0, 0.2034], ["V", "4k", 0, 0, 0.4025], ["V", "4l", 0, 0.5, 0.1012], ["V", "4l", 0, 0.5, 0.3044], ["Cu", "2c", 0.5, 0, 0.5]], "relaxed_in": "r²SCAN", "before_relaxation": {"source": "a guess, made by putting other elements into another crystal's structure, and relaxing or resizing it with learned potentials", "space_group": "Cmmm", "cell": {"a": 3.017, "b": 4.01, "c": 21.644}, "sites": [["V", "2a", 0, 0, 0], ["V", "4k", 0, 0, 0.2031], ["V", "4k", 0, 0, 0.4024], ["V", "4l", 0, 0.5, 0.1015], ["V", "4l", 0, 0.5, 0.3041], ["Cu", "2c", 0.5, 0, 0.5]]}}, "notes_on_the_results": {"notes": ["The relaxed crystal is itself among the listed phases, one built by analogy with a form of V₄Pt₅Cu.", "No lower state came from starting with parallel or opposed spins."]}, "run_times": {"relaxation_and_ground_state": ["The learned potential PET-OMat, first guess at the structure, which DFT may not use (10 atoms): 9 s on 4 vCPUs (AMD EPYC).", "r²SCAN single point, 20 runs (10 atoms): from 17 s (324 k-points, light settings) to 51 s (288 k-points, spin-polarised, light settings) on 4 vCPUs (AMD EPYC), summing to 10 min.", "r²SCAN single point, 6 runs (20 atoms, spin-polarised): from 25 s (196 k-points, light settings) to 89 s (392 k-points) on 16 vCPUs (AMD EPYC), summing to 4.4 min.", "r²SCAN relaxation, 4 runs: from 16 s (10 atoms, 288 k-points, 6 steps) to 81 s (20 atoms, 392 k-points, spin-polarised, 5 steps) on 16 vCPUs (AMD EPYC), summing to 2.3 min.", "r²SCAN single point with band energies (10 atoms, 338 k-points, bands at 318 k-points): 16 s on 16 vCPUs (AMD EPYC).", "Together these used 2.6 vCPU-hours."]}}